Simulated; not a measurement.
{"series": "Films of AuZn (space group Pm-3m) with diffuse faces", "what_changes": "the face and the current's direction", "about": "These values are gathered from the members' own records, and the series may have further members that aren't given here. A pair of members is compared in the methods that have both. The methods disagree on it if two put it in opposite orders, each by more than any stated margin, and it's otherwise too close to tell if one is within that margin. Signs are counted likewise. A percentage is null where the mean size is within the margin. Agreement between methods doesn't show that they're right.", "quantities": [{"quantity": "the resistivity at 10 nm and 295 K, in µΩ cm", "methods_and_checks": ["Plane-wave PAW DFT, on perfect crystals, each at its functional's own 0 K lattice. Each film or square line is a flawless single crystal at 295 K, with the bulk's bands, and with walls that are assumed to scatter every electron diffusely. Grain boundaries, liners, surface states and confinement are left out, so the narrowest widths only show that model's limit. It's solved in the relaxation-time approximation, in which each state takes the transport time of the nearest patch of the Fermi surface in the bulk's full Boltzmann solution for scattering by phonons. A mean is over 192 evenly spread orientations, as for long grains in series. This model passed its lab check on elemental metals' films. With diffuse faces the main method differed from 16 measured rises in resistivity of thin single-crystal films, of 6 elemental metals and nearly all from one laboratory, by 39% on average (12 too low), where our limit for passing is 50%, and gave about half of the one magnet's. It differed from 12 less certain values by a factor of 1.5 on average. An earlier study of this model missed a stricter limit on more films. Lines are unchecked. No compound has a firm check. The indices count a conventional cell whose a, b and c are 3.15, 3.15 and 3.15 Å. In r²SCAN and r²SCAN with spin–orbit coupling the program warned that its phonons hadn't converged with their meshes. Its lattice has imaginary harmonic phonons at 295 K in PBEsol, RPBE and r²SCAN with spin–orbit coupling, of up to 1.6i meV. Whether the real crystal keeps this structure wasn't calculated."], "members": [{"member": "(001), with the current along [100]", "r²SCAN": 15.9}, {"member": "(001), with the current at right angles to [100]", "r²SCAN": 15.9}, {"member": "(110), with the current along [001]", "r²SCAN": 14.3}, {"member": "(110), with the current at right angles to [001]", "r²SCAN": 13.5}, {"member": "(111), with the current along [10-1]", "r²SCAN": 14.8}, {"member": "(111), with the current at right angles to [10-1]", "r²SCAN": 14.8}]}]}